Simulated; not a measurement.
{"fragment": "Si", "formula": "Si", "face": "C54-TiSi₂(131)", "about": "Part of a network of reactions for the thermal atomic layer deposition of TiSi2 on itself. The slab was cut from the crystal at rev-vdW-DF2's lattice (a = 4.805, b = 8.267, c = 8.541 Å), and is 7.5 Å thick, with its lowest 50% of atoms held and Si and Ti outermost. In rev-vdW-DF2 its surface energy is 10% above that of the lowest face that was tried, (111), at chemical potentials midway between those of the film's equilibria with its two neighbouring solids. In rev-vdW-DF2's tests of this slab with Cl, CO and an adatom, a finer k-mesh than the energies' moved an energy of adsorption by up to 0.01 eV (0.8%), a wider cell (where the site was the same) by 0.008 eV (0.5%), and more held layers by 0.01 eV (0.7%), where the percentages are of those energies' mean size. By rev-vdW-DF2's static energies this ending would take up more Si even at the film's Si-poor limit, so a lone fragment here binds to a face that would probably be partly covered. The film is taken to be this form of the crystal, though it may grow in another, or be amorphous.", "method": "Plane-wave PAW DFT. rev-vdW-DF2 made the structures and vibrations, from starts that learned potentials proposed, and r²SCAN+rVV10, optB88-vdW and RPBE are single points on those structures. optB88-vdW is close kin to rev-vdW-DF2, so their agreement shows little, and RPBE has no dispersion, so it binds large fragments too weakly. A star marks what is adsorbed. Each fragment is alone in its cell on a clean face, where a film that grows is crowded and rough. Energies are electronic, with no zero-point energy unless they say so. The slab is Ti24Si48, with its lowest 36 atoms held, in a cell of 1.11 nm² by 22.5 Å, with a dipole correction. Its k-mesh is 2×2 shifted for structures and 3×3 shifted for energies, which are extrapolated from a Gaussian smearing of 0.2 eV. Each energy had a search for lower electronic states. rev-vdW-DF2's also tested for a magnet, and the other methods have spin only where it found one. Free molecules and solids were relaxed in rev-vdW-DF2 too, in cells and meshes of their own, and each method has one cutoff for them and the slab. Atoms count as bonded within 1.22 times the sum of their covalent radii plus 0.1 Å, and hollows of different stacking aren't told apart. Wavenumbers are with the slab held still, so by the reduced mass the stretch of a bond to one of its atoms is too low, by up to about half where that atom is much the lighter.", "search": "The learned potential PET-MAD relaxed 32 starts, which were made by docking it at random sites. Another learned potential relaxed 48 more starts. DFT relaxed 2 of the proposed structures.", "known_errors": ["Against 9 binding energies of H, O and small molecules on Ru, Rh and Ir, derived from measurements, the mean absolute error was 0.33 eV (29% of the mean size) in rev-vdW-DF2, 0.49 (43%) in r²SCAN+rVV10, 0.33 (29%) in optB88-vdW and 0.29 (25%) in RPBE. In rev-vdW-DF2, all of them were too strong. RPBE's error is mostly that of NH₃ and two alkanes, which it binds too weakly or not at all. In rev-vdW-DF2, 7 differences between them of over 0.2 eV (0.61 on average) were 25% off, and 100% had the right sign. So rev-vdW-DF2 missed our pass mark (0.2 eV and 25%, with differences under 50% off and 85% right in sign). Trends between faces are barely tested. No measured case had a halogen, a precursor or a large ligand, or was on Mo or a compound.", "No measured case had B, Si, P, a bare cluster or a C–C scission, and the error in an energy of formation grows with each atom.", "A random 75 early fragments were searched again, about three times as hard and from another seed. In rev-vdW-DF2 that found a state over 0.1 eV lower (3% of a mean formation energy) in 6 of them, by at most 0.8 eV. The larger ones among them had had about 50 to 65 starts on PET-MAD, where later ones have 112."], "formation_energy_eV": {"reaction": "SiH4(g) → Si* + 2 H2(g)", "rev-vdW-DF2": -0.83, "r²SCAN+rVV10": -0.8, "optB88-vdW": -0.71, "RPBE": -0.61, "range": "0.22 eV, 30% of their mean size (0.12 eV without RPBE)", "signs": "agree"}, "in_rev-vdW-DF2": {"bonded": "Si to 3 Si and 2 Ti", "bonds_to_the_slab_Å": {"Si1–Si(s)": [2.4, 2.46, 2.58], "Si1–Ti(s)": [2.8, 2.87]}, "bader_charge_e": -0.23, "work_function_eV": {"clean": 4.38, "with_it": 4.67}, "d_band_centre_of_the_bonded_atoms_when_clean_eV": 0.95, "largest_move_of_a_slab_atom_Å": 0.11, "wavenumbers_cm-1": "168 217 284", "poses_and_their_eV_above_it_on_the_structures_mesh": [["Si to 3 Si and 2 Ti", 0.0], ["Si to 2 Si and 3 Ti", 0.46]], "structure_Å": "Si1 0.00 0.00 1.25; Si(s) 0.96 -1.04 -0.68; Si(s) -1.84 0.22 -0.55; Si(s) -0.18 2.09 -0.03; Ti(s) -1.21 -2.17 -0.03; Ti(s) 2.37 0.95 -0.05"}, "run_times": ["a search for a fragment's poses with the learned potential PET-MAD (73 atoms): 62 s on 16 vCPUs (Intel Xeon).", "relaxations with a learned potential, and not DFT (73 atoms): 3 s on one shared H100.", "rev-vdW-DF2 relaxation of a slab, 3 runs (72 to 73 atoms): 31 to 208 s each on 16 vCPUs (AMD EPYC, Intel Xeon).", "rev-vdW-DF2 single point on a slab, with a search for lower electronic states, 3 runs (72 to 73 atoms): 17 to 546 s each on 16 vCPUs (AMD EPYC, Intel Xeon).", "r²SCAN+rVV10 single point on a slab, with a search for lower electronic states, 2 runs (72 to 73 atoms): 97 to 193 s each on 16 vCPUs (AMD EPYC, Intel Xeon).", "optB88-vdW single point on a slab, with a search for lower electronic states, 2 runs (72 to 73 atoms): 31 to 41 s each on 16 vCPUs (AMD EPYC).", "RPBE single point on a slab, with a search for lower electronic states, 2 runs (72 to 73 atoms): 19 to 38 s each on 16 vCPUs (AMD EPYC, Intel Xeon).", "rev-vdW-DF2 force constants of an adsorbate by finite differences in the DFT code (73 atoms): 99 s on 16 vCPUs (Intel Xeon)."]}